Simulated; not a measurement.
{"formula": "La3AuSnS7", "space_group": "P6_3", "property": "Mössbauer parameters", "of": {"nucleus": "119Sn"}, "method": {"name": "r²SCAN", "program": "dft", "known_error": "In our tests its isomer shifts missed 27 measured ones by 0.12 mm/s on average, and its splittings were typically a quarter off, and too large for tin(II)."}, "notes": ["The parameters are for atoms at rest. Velocities are for the γ ray of 23.87 keV. The splitting has the sign of eQVzz, for the excited level's tabulated quadrupole moment Q of −132 mb (Stone, IAEA, INDC(NDS)-0833, 2021).", "The isomer shift is against CaSnO₃ or SnO₂, from the density at the nucleus by a straight line that is fitted to the measured shifts of 27 sites. How well it ranks similar crystals hasn't been tested.", "Spin–orbit coupling is left out, which can move the gradients at and beside Au and Sn. In our tests it moved some heavy elements' by next to nothing, and Bi's in Bi₂Se₃ by over half.", "The remaining notes are on the crystal's structure and ground state.", "The gap in r²SCAN is typically 20 to 30% too narrow, by our tests."], "structure": {"cell": {"a": 10.453, "c": 6.091}, "sites": [["La", "6c", 0.1312, 0.3579, 0], ["Au", "2a", 0, 0, 0.0366], ["Sn", "2b", "1/3", "2/3", 0.4216], ["S", "2b", "1/3", "2/3", 0.8089], ["S", "6c", 0.0947, 0.5776, 0.2548], ["S", "6c", 0.0996, 0.2656, 0.523]], "relaxed_in": "r²SCAN", "starting_structure": "a guess, made by putting other elements into another crystal's structure, and relaxing or resizing it with learned potentials"}, "values": {"sites": {"Sn": {"isomer_shift_mm_per_s": 1.33, "quadrupole_splitting_mm_per_s": 0.32, "Vzz_1e21_V_per_m2": -3.91, "asymmetry": 0, "Vzz_axis": "along c (towards a neighbouring S)"}}}, "ground_state": {"method": "r²SCAN", "program": "dft", "energy_above_hull_meV_per_atom": 0, "magnetic_order": "none"}, "notes_on_the_results": {"notes": ["By Löwdin's projections, Sn's valence shell holds 1.15 s and 1.99 p electrons, of which the p orbital along the axis of Vzz holds 0.68 electrons, and the two across it 0.66 each on average. These counts move charge from anions to cations, so they compare only between sites with like neighbours, and to about 0.03 electron. In our tests an imbalance of under 0.2 electron followed the gradient poorly. In a few test crystals an s electron was worth about +3.6 mm/s of shift, and a p electron −0.4."]}, "run_times": {"this_property": ["r²SCAN single point with electric field gradients (24 atoms, 96 k-points): 17 s on 16 vCPUs (AMD EPYC).", "r²SCAN single point (24 atoms, 96 k-points): 23 s on 16 vCPUs (AMD EPYC).", "Together these used 11 vCPU-minutes."]}}